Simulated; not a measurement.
{"formula": "Cu2Ga2TeS3", "space_group": "C2", "property": "spontaneous polarisation and its reversal", "method": {"name": "r²SCAN, with a search for a non-polar structure from which the Berry phase could be followed, at 0 K", "program": "The DFT code, with our own scripts for that search", "known_error": "The error of these figures isn't known, since our tests against measurement counted no such run."}, "notes": ["Of six far references that were found, DFT was given only the one that a learned potential, PET-OMat, chose after relaxing each itself. No value here is the potential's.", "References were sought only in the crystal's primitive cell. An antipolar order that needs a larger cell wasn't tried, and could lie far lower, even below the crystal.", "The search can miss a real ferroelectric, as in our tests it did NaNO₂, which reverses by turning its groups.", "The values leave out spin–orbit coupling.", "The remaining notes are on the crystal's structure and ground state.", "r²SCAN puts Cu's and Ag's filled d levels too high, so such a compound's gap is typically 0.6 to 1.1 eV too narrow, and can close."], "caution": "Some of these results are doubtful; see the notes after them.", "structure": {"cell": {"a": 12.141, "b": 5.484, "c": 5.513, "beta": 116.31}, "sites": [["Cu", "4c", 0.1382, 0, 0.8629], ["Ga", "4c", 0.1301, 0.5417, 0.3961], ["Te", "2a", 0, 0.2593, 0], ["S", "2b", 0, 0.78, 0.5], ["S", "4c", 0.25, 0.2769, 0.746]], "relaxed_in": "r²SCAN", "starting_structure": "a calculated one from the Open Quantum Materials Database"}, "values": {"spontaneous_polarisation_μC_per_cm2": null, "switching_barrier_upper_bound_meV_per_atom": null, "polar_well_depth_upper_bound_meV_per_atom": null, "ideal_switching_field_upper_bound_MV_per_cm": null}, "ground_state": {"method": "r²SCAN", "program": "dft", "energy_above_hull_meV_per_atom": 42, "magnetic_order": "none"}, "notes_on_the_results": {"notes": ["This run failed a check, so its figures are only in these notes, as calculated, and aren't given as values. The non-polar structure that was found is so distant that, without a firm path to it, it says little of the polar well.", "No polarisation or barrier is given. The reference is a non-polar structure halfway to the reversed crystal, but it has no gap, or one under 0.15 eV, in r²SCAN (whose gaps are usually too narrow). Each atom is taken straight to a nearby place of its kind in the reversed copy, so routes on which a group turns far, and most on which layers slide, aren't tried.", "Relaxed with its symmetry held, the reference has space group C2/m, and came out 351 meV per atom above the crystal.", "With its own axes and origin, it has a = 8.863 Å, b = 7.035 Å, c = 6.517 Å and beta = 128.89°, with Cu at 4i (0.1765, 0, 0.7811), Ga at 4i (0.3384, 0, 0.5346), Te at 2a (0, 0, 0), S at 2b (0, 0.5, 0) and S at 4h (0, 0.2532, 0.5).", "The reference lies so high that it says little of how firmly the crystal is polar, and no depth is given for the polar well.", "The search found only far references, which take a large shear, or a shift of over 1.2 Å for some atom or 0.56 Å as a root mean square. A real crystal may well not switch by so long a route."]}, "run_times": {"this_property": ["The learned potential PET-OMat, screening of polarisation-switching paths (8 atoms, 6 paths): 29 s on 4 vCPUs (AMD EPYC).", "r²SCAN relaxation, 3 runs (8 atoms): from 23 s (294 k-points, 6 steps) to 41 s (648 k-points, 8 steps) on 16 vCPUs (AMD EPYC), summing to 92 s.", "Together these used 26 vCPU-minutes."]}}